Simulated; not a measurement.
{"formula": "SrRh2As2", "space_group": "I4/mmm", "property": "phonon-limited electrical resistivity", "method": {"name": "Harmonic phonons and their coupling to the electrons by linear response in r²SCAN, without spin–orbit coupling, and then the Boltzmann equation, whose result our own script scales to the converged plasma energy", "program": "dft", "known_error": "In our tests it gave 0.35 to 1.6 times the measured resistivities of 37 compounds, and typically 0.85 times."}, "notes": ["The mesh of phonons stands for a supercell 11 Å wide. The electrons' smearing of 0.4 eV, with which the phonons were calculated, can hide a weak charge-density wave. For the sums over the Fermi surface, the phonons and their coupling were interpolated onto a much denser mesh.", "The resistivity that is given without an axis is the inverse of the conductivity's mean over directions, the mean free path is a mean too, and the plasma energy a root mean square.", "In our tests on 20 superconductors, λ in r²SCAN was typically 1.5 times the value inferred from experiment.", "The remaining notes are on the crystal's structure and ground state.", "A real form can lie above another if it is made at high pressure or temperature. DFT can also misrank two forms, as r²SCAN puts rutile above anatase, and hcp Co above bcc."], "structure": {"cell": {"a": 4.044, "c": 12.202}, "sites": [["Sr", "2a", 0, 0, 0], ["Rh", "4d", 0, 0.5, 0.25], ["As", "4e", 0, 0, 0.3629]], "relaxed_in": "r²SCAN", "starting_structure": "a calculated one from the Materials Project"}, "values": {"resistivity_300K_microohm_cm": 51, "resistivity_by_axis_300K_microohm_cm": {"a": 51, "c": 51}, "resistivity_rise_300K_percent_per_K": 0.35, "resistivity_77K_microohm_cm": 10, "resistivity_of_8nm_wire_along_best_of_three_axes_300K_microohm_cm": 64, "current_weighted_mean_free_path_300K_nm": 3.2, "drude_lifetime_300K_fs": 5.6, "electronic_thermal_conductivity_by_wiedemann_franz_300K_W_per_m_K": 14, "plasma_energy_eV": 4.2, "plasma_energy_by_axis_eV": {"a": 4.2, "c": 4.1}, "root_mean_square_fermi_speed_1e6_m_per_s": 0.47, "states_of_both_spins_at_fermi_level_per_eV_per_atom": 0.59, "electron_phonon_coupling_lambda": 0.7, "transport_electron_phonon_coupling": 0.79, "phonon_energy_below_which_half_of_the_transport_coupling_lies_meV": 8.6, "phonon_energy_below_which_half_of_the_resistivity_at_77K_lies_meV": 7.0}, "ground_state": {"method": "r²SCAN", "program": "dft", "energy_above_hull_meV_per_atom": 8, "magnetic_order": "none"}, "notes_on_the_results": {"notes": ["In μΩ cm, the resistivity is 1207 times the transport coupling, λ_tr, over the square of the plasma energy in eV, times 0.98 for how fully 300 K excites the phonons, and times 0.95 for the rest: the current favours the states that scatter least, and the bands change within kT of the Fermi level. The rise with temperature and the value at 77 K are by Ziman's formula, which at 77 K lay 10 to 80% above the full Boltzmann equation in our tests.", "The wire is a square one along a, the best of three directions at right angles, whose walls scatter every electron diffusely. Wires in other directions may differ: in our two tests on cubic metals, they gave up to 7% more in NiAl, and about twice as much in ReO₃.", "The mean free path isn't scaled to the converged plasma energy, and its convergence with the mesh for the Fermi surface wasn't checked. With an eighth of the points on the mesh for the Fermi surface, the resistivity comes out 2% higher, and changes by up to 4% along single directions, and the wire's differs by 2%. The full mesh's density of states is within 3% of the converged one. The phonons' own mesh wasn't refined. At q = (0.5, 0, 0.5) in the reciprocal axes of the cell that is given, where a distortion would double the primitive cell, the phonons are merely interpolated, so an instability there could be missed.", "The remaining notes are on the crystal's structure and ground state.", "The crystal lies 8 meV per atom above another structure of this formula, one from our own calculations in space group P2_1/c."]}, "run_times": {"this_property": ["r²SCAN single point, 2 runs (5 atoms): 5 s (100 k-points) and 10 s (864 k-points) on 4 vCPUs (AMD EPYC).", "r²SCAN relaxation (5 atoms, 400 k-points, 5 steps): 12 s on 4 vCPUs (AMD EPYC).", "r²SCAN DFPT electron–phonon coupling with its ground state, Boltzmann resistivity and Eliashberg equations (5 atoms, 432 k-points, 16-point q-mesh, 8,192-point fine k- and q-mesh): 37 min on 60 vCPUs (Intel Xeon).", "Together these used 38 vCPU-hours."]}}